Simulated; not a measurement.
{"formula": "C4H8ClN3O", "space_group": "P2_1/c", "property": "orbital make-up of the electronic states", "method": {"name": "r²SCAN+rVV10, with Löwdin's projections of the states", "program": "our DFT code", "known_error": "In our tests on 61 crystals, our DFT code and VASP agreed within 0.05 eV on a centre and 1 point on a share nine times in ten, but another choice of orbitals often changes a share by 10 to 60% of itself, and typically moves a centre by 0.1 eV, or by 0.3 for an early metal's d and 0.7 for a metal's p."}, "notes": ["Our DFT code projects the states on free atoms' orbitals, made orthogonal by Löwdin's method, and our own script averages over energy, so counts and shares are approximate.", "A shell's centre is the mean energy of the middle 80% of its filled states, over all its element's atoms, and its marks are the means around their 10% and 90% points. Its count includes its share of the bonds, so a formally empty shell has one too.", "What a shell has below the lowest energy that is counted, as in the 2s bands of N, O and F, is left out, so its count can be short.", "Energies are from the valence-band top, and states are counted down to −12 eV. A shell may have gaps between its marks, so its centre is a mean and needn't be a level. Weight in a distant band can pull a mark far out, and the centre too.", "The shares of the highest filled and the lowest empty state are means over any states that are degenerate with them. Those within 0.3 eV can differ, since a flatter band nearby can outweigh that state.", "The rest of the states lies in shells that aren't named, such as most elements' outer s, or in no orbital, as between the atoms.", "The remaining notes are on the crystal's structure and ground state.", "In a crystal of molecules, the gap in r²SCAN+rVV10 was typically 35 to 45% narrower than by G₀W₀ in our tests."], "values": {"filled_shells": {"C 2p": {"electrons_per_atom": 2.4, "centre_eV": -5.54, "lower_mark_eV": -9.1, "upper_mark_eV": -3.1}, "H 1s": {"electrons_per_atom": 0.6, "centre_eV": -5.82, "lower_mark_eV": -9.5, "upper_mark_eV": -2.6}, "O 2p": {"electrons_per_atom": 4.6, "centre_eV": -3.02, "lower_mark_eV": -6.1, "upper_mark_eV": -0.6}, "N 2p": {"electrons_per_atom": 3.6, "centre_eV": -5.36, "lower_mark_eV": -9.9, "upper_mark_eV": -0.6}, "Cl 3p": {"electrons_per_atom": 5.7, "centre_eV": -0.69, "lower_mark_eV": -1.1, "upper_mark_eV": -0.3}}, "shares_within_0.3_eV_of_the_valence_band_top_percent": {"N 2p": 42, "Cl 3p": 37, "H 1s": 7, "C 2p": 7, "O 2p": 5, "the rest": 2}, "shares_within_0.3_eV_of_the_conduction_band_bottom_percent": {"C 2p": 51, "O 2p": 18, "N 2p": 14, "H 1s": 12, "the rest": 5}, "shares_of_the_highest_filled_state_percent": {"N 2p": 57, "Cl 3p": 19, "H 1s": 11, "C 2p": 7, "O 2p": 5, "the rest": 2}, "shares_of_the_lowest_empty_state_percent": {"C 2p": 50, "O 2p": 19, "N 2p": 14, "H 1s": 11, "the rest": 6}}, "structure": {"cell": {"a": 8.387, "b": 7.698, "c": 12.09, "beta": 125.07}, "sites": [["C", "4e", 0.0955, 0.2415, 0.1968], ["C", "4e", 0.1567, 0.0729, 0.1683], ["C", "4e", 0.1744, 0.5531, 0.1823], ["C", "4e", 0.2812, 0.2049, 0.6184], ["H", "4e", 0.0633, 0.7503, 0.36], ["H", "4e", 0.0256, 0.5921, 0.1419], ["H", "4e", 0.1596, 0.2543, 0.3048], ["H", "4e", 0.2264, 0.6323, 0.1346], ["H", "4e", 0.2653, 0.576, 0.2915], ["H", "4e", 0.3278, 0.0285, 0.0925], ["H", "4e", 0.3868, -0.0071, 0.5783], ["H", "4e", 0.4549, 0.1947, 0.5506], ["O", "4e", 0.1159, 0.5732, 0.6805], ["N", "4e", 0.1749, 0.1293, 0.6541], ["N", "4e", 0.2694, 0.1185, 0.1229], ["N", "4e", 0.3813, 0.1256, 0.5807], ["Cl", "4e", 0.4179, 0.7108, 0.5482]], "relaxed_in": "r²SCAN+rVV10", "starting_structure": "a measured one from the Crystallography Open Database"}, "ground_state": {"method": "r²SCAN+rVV10", "program": "our DFT code", "energy_above_hull_meV_per_atom": 140, "magnetic_order": "none"}, "run_times": {"this_property": ["Our DFT code, r²SCAN+rVV10 single point with density of states (68 atoms, 36 k-points, 336-point k-mesh for the density of states): 1.7 min on 16 vCPUs (AMD EPYC)."]}}